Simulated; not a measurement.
{"formula": "Li5NBr2", "space_group": "Immm", "property": "Seebeck coefficient against doping and temperature", "of": {"carriers": "electrons"}, "method": {"name": "Boltzmann equation at a constant relaxation time, on r²SCAN's bands with spin–orbit coupling", "program": "The DFT code and BoltzTraP2 26.3.1", "known_error": "In our only tests with gaps over 1 eV in r²SCAN, on three oxides and TiCoSb, whose gaps reach 2.2 eV, it fell short of all 14 measured coefficients, typically by a third."}, "notes": ["BoltzTraP2 interpolated the bands from 113 k-points that symmetry leaves distinct, and misses further points near the edges by about 1 meV.", "Each mass is that of one parabolic band with as many electrons and the same conductivity or Seebeck coefficient.", "The values without an axis are for grains of all orientations side by side.", "While one sign of carrier conducts, the coefficient depends on how the relaxation time changes with energy, and not on its length. The second set of values has scattering in proportion to the density of states, which in doped crystals missed measurements by more, nearly always falling short, and sometimes had the wrong sign.", "Doping only moves the Fermi level in the static crystal's bands, which is crude at 10²¹ per cm³. Phonon drag and polarons are left out, and whether the crystal can be so doped or so heated isn't calculated.", "The remaining notes are on the crystal's structure and ground state.", "The gap in r²SCAN is typically 20 to 30% too narrow, by our tests."], "caution": "Some of these results are doubtful; see the notes after them.", "structure": {"cell": {"a": 3.891, "b": 6.02, "c": 11.733}, "sites": [["Li", "2a", 0, 0, 0], ["Li", "8l", 0, 0.2836, 0.3807], ["N", "2b", 0, 0.5, 0.5], ["Br", "4j", 0.5, 0, 0.3259]], "relaxed_in": "r²SCAN", "starting_structure": "a calculated one from the Materials Project"}, "values": {"net_doping_per_cm3": [1e+18, 1e+19, 1e+20, 1e+21], "seebeck_coefficient_microvolt_per_K": {"300 K": [-368, -181, -53, null], "600 K": [-459, -265, -103, null], "900 K": [-518, -322, -150, null]}, "seebeck_coefficient_with_scattering_by_density_of_states_microvolt_per_K": {"300 K": [-318, -140, -31, null], "600 K": [-408, -216, -62, null], "900 K": [-458, -263, -89, null]}, "seebeck_coefficient_by_axis_microvolt_per_K": {"a": {"300 K": [-368, -182, -54, null], "600 K": [-460, -266, -103, null], "900 K": [-519, -323, -151, null]}, "b": {"300 K": [-368, -182, -54, null], "600 K": [-460, -266, -103, null], "900 K": [-519, -323, -151, null]}, "c": {"300 K": [-368, -181, -53, null], "600 K": [-458, -264, -102, null], "900 K": [-516, -320, -148, null]}}, "conductivity_over_relaxation_time_1e18_per_ohm_m_s": {"300 K": [0.073, 0.72, 6.7, null], "600 K": [0.07, 0.7, 6.5, null], "900 K": [0.067, 0.67, 6.3, null]}, "conductivity_over_relaxation_time_by_axis_1e18_per_ohm_m_s": {"a": {"300 K": [0.078, 0.77, 7.2, null], "600 K": [0.075, 0.75, 7.0, null], "900 K": [0.072, 0.72, 6.8, null]}, "b": {"300 K": [0.075, 0.74, 6.9, null], "600 K": [0.072, 0.72, 6.7, null], "900 K": [0.069, 0.69, 6.5, null]}, "c": {"300 K": [0.066, 0.65, 5.9, null], "600 K": [0.063, 0.62, 5.8, null], "900 K": [0.06, 0.59, 5.6, null]}}, "fermi_level_above_the_conduction_band_bottom_eV": {"300 K": [-0.04, 0.03, 0.2, null], "600 K": [-0.15, -0.02, 0.18, null], "900 K": [-0.27, -0.08, 0.16, null]}, "conductivity_mass_in_electron_masses": {"300 K": [0.39, 0.39, 0.42, null], "600 K": [0.4, 0.41, 0.43, null], "900 K": [0.42, 0.42, 0.45, null]}, "seebeck_mass_in_electron_masses": {"300 K": [0.38, 0.38, 0.39, null], "600 K": [0.38, 0.38, 0.4, null], "900 K": [0.4, 0.41, 0.44, null]}, "highest_power_factor_over_relaxation_time_1e10_W_per_m_K2_s": {"300 K": 3.3, "600 K": 13, "900 K": 27}, "doping_at_that_power_factor_per_cm3": {"300 K": 5e+20, "600 K": 6e+20, "900 K": 6e+20}, "seebeck_coefficient_at_that_power_factor_microvolt_per_K": {"300 K": -34, "600 K": -65, "900 K": -91}, "with_a_coefficient_of_at_least_100_microvolt_per_K": {"highest_power_factor_over_relaxation_time_1e10_W_per_m_K2_s": {"300 K": 2.5, "600 K": 7.0, "900 K": 20}, "doping_at_that_power_factor_per_cm3": {"300 K": 2e+19, "600 K": 6e+19, "900 K": 4e+20}, "seebeck_coefficient_at_that_power_factor_microvolt_per_K": {"300 K": -131, "600 K": -132, "900 K": -101}}, "gap_of_these_bands_eV": 2.73}, "ground_state": {"method": "r²SCAN", "program": "dft", "energy_above_hull_meV_per_atom": 0, "magnetic_order": "none"}, "notes_on_the_results": {"notes": ["The bands have a gap of 2.73 eV, against a gap of 2.73 eV without spin–orbit coupling.", "Within 0.3 eV of their bottom, the conduction bands have minima at Γ (one valley).", "A null Seebeck coefficient at one doping is where the Fermi level would lie over 0.5 eV beyond the gap, which wasn't calculated.", "The highest power factor is sought among the dopings of 10¹⁷ to 10²¹ per cm³ that give the coefficient the carriers' own sign, and leave the Fermi level within 0.5 eV of the gap. At 300, 600 and 900 K it is still rising at one of those limits. At 300, 600 and 900 K its coefficient is under 100 μV/K in size, so the carriers' own conduction of heat would leave a poor thermoelectric.", "The remaining notes are on the crystal's structure and ground state.", "An estimate puts this formula's other structure higher. It rests on a stored DFT result in the DFT code's r²SCAN+rVV10, shifted by a fit to the scale of the DFT code's r²SCAN. Only the shift depends on a structure that a learned potential relaxed."]}, "run_times": {"this_property": ["r²SCAN+SOC single point with band energies, 3 runs (8 atoms, 64 k-points): from 6 s (bands at 60 k-points) to 8 s (bands at 62 k-points) on 16 vCPUs (AMD EPYC), summing to 21 s.", "BoltzTraP2, band interpolation and Boltzmann transport (8 atoms, 5 bands, 113 irreducible k-points): 5 s on 4 vCPUs (AMD EPYC).", "BoltzTraP2, band interpolation and search for valleys (8 atoms, 5 bands, 113 irreducible k-points): 3 s on 4 vCPUs (AMD EPYC).", "Together these used 6.1 vCPU-minutes."]}}